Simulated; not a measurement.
{"material": "NiBi₃", "family": "compounds of solder joints and wire bonds", "design": {"compound": "NiBi3", "pad": "Ni", "solder": "Bi"}, "formula": "NiBi3", "started_from": "a structure of the plain compound from a list of calculated crystals, which a learned potential may have relaxed", "space_group_of_that_start": "Pnma", "method": "r²SCAN, at 0 K, with the cell and atoms relaxed and without spin–orbit coupling", "check_against_measurements": {"summary": "For plain compounds the change of volume passed its check against diffraction, where differences between two missed by 1.6 percentage points (root mean square, 106 crystals), or 2.1 for those of Fe and Co (19). Differences in the heat missed calorimetry's by 11 kJ for each mole of atoms on 44 crystals, and by 9 on 8 of Fe and Co. Young's modulus was compared with measurements on 15, one of them calculated in another structure, while Fe₃Al, tried later, gave no value. The energy above rivals is unchecked.", "properties": {"change of volume": {"bar": "met", "least_change_taken_as_resolved": "2.2 percentage points"}, "heat of reaction": {"bar": "missed, with an error in a change of 11 kJ for each mole of atoms, against a bar of 8 and 27 for predicting no change", "least_change_taken_as_resolved": "11.1 kJ/mol of atoms"}, "Young's modulus": {"bar": "missed, with an error in a ratio of a factor of 1.33, against a bar of 1.22 and 1.58 for predicting no change", "least_change_taken_as_resolved": "34%"}}}, "warnings": "The compound is in the lowest of the ordered structures that were tried, which isn't always the one that is known, and it may form only when hot or under pressure. Most measured compounds of Cu, Ni, Fe and Co give out more heat than is calculated, so a positive heat needn't mean that one doesn't form. The rivals are the elements and a list of binary compounds, calculated in the same way, with no solid solutions or ternary compounds. Phonons aren't tested.", "volume_change_on_forming_from_the_solid_elements_percent": -8.64, "heat_of_formation_kJ_per_mole_of_atoms": 2.5, "energy_above_its_rivals_kJ_per_mole_of_atoms": 2.5, "rivals_lowest_mixture_by_shares_of_the_atoms": {"Ni": 0.25, "Bi": 0.75}, "largest_move_of_an_atom_on_relaxing_angstrom": 0.39, "largest_strain_of_the_cells_shape_percent": 1.7, "passes_the_test_of_stability": true, "test_of_stability": "On relaxing, no atom moves by over 0.6 Å and the cell's shape strains by at most 12%. The crystal also lies at most 5 kJ for each mole of atoms above its rivals, or, if the compound without additives already lies above its own rivals, at most 5 kJ more than that.", "volume_cubic_angstrom_per_atom": 27.658, "density_g_per_cm3": 10.291, "structure_before_relaxing": {"cell_angstrom": [[8.9633, 0.0, 0.0], [0.0, 4.1128, 0.0], [0.0, 0.0, 11.773]], "symbols": ["Ni", "Ni", "Ni", "Ni", "Bi", "Bi", "Bi", "Bi", "Bi", "Bi", "Bi", "Bi", "Bi", "Bi", "Bi", "Bi"], "fractional_positions": [[0.58931, 0.25, 0.98287], [0.41069, 0.75, 0.01713], [0.08931, 0.25, 0.51713], [0.91069, 0.75, 0.48287], [0.69608, 0.75, 0.11297], [0.30392, 0.25, 0.88703], [0.19608, 0.75, 0.38703], [0.80392, 0.25, 0.61297], [0.62213, 0.75, 0.41094], [0.37787, 0.25, 0.58906], [0.12213, 0.75, 0.08906], [0.87787, 0.25, 0.91094], [0.90383, 0.25, 0.3274], [0.09617, 0.75, 0.6726], [0.40383, 0.25, 0.1726], [0.59617, 0.75, 0.8274]]}, "structure_after_relaxing": {"cell_angstrom": [[9.1758, 0.0, 0.0], [-0.0, 4.0903, 0.0], [0.0, 0.0, 11.7909]], "symbols": ["Ni", "Ni", "Ni", "Ni", "Bi", "Bi", "Bi", "Bi", "Bi", "Bi", "Bi", "Bi", "Bi", "Bi", "Bi", "Bi"], "fractional_positions": [[0.58027, 0.25, 0.97874], [0.41973, 0.75, 0.02126], [0.08027, 0.25, 0.52126], [0.91973, 0.75, 0.47874], [0.70675, 0.75, 0.0976], [0.29325, 0.25, 0.9024], [0.20675, 0.75, 0.4024], [0.79325, 0.25, 0.5976], [0.65319, 0.75, 0.38863], [0.34681, 0.25, 0.61137], [0.15319, 0.75, 0.11137], [0.84681, 0.25, 0.88863], [0.92148, 0.25, 0.32393], [0.07852, 0.75, 0.67607], [0.42148, 0.25, 0.17607], [0.57852, 0.75, 0.82393]]}, "hill_moduli_GPa": {"young": 25.3, "bulk": 22.2, "shear": 9.7}, "elastic_constants_in_the_relaxed_structures_axes_GPa": [[25.8, 17.5, 12.6, 0.0, -0.0, -0.0], [17.5, 57.8, 23.1, 0.0, -0.0, -0.0], [12.6, 23.1, 29.5, 0.0, -0.0, -0.0], [0.0, 0.0, 0.0, 13.7, -0.0, 0.0], [-0.0, -0.0, -0.0, -0.0, 11.8, 0.0], [-0.0, -0.0, -0.0, 0.0, 0.0, 6.1]], "elasticity": "Voigt order xx, yy, zz, yz, xz, xy, with engineering shears, from stresses under strains of about 1% with the atoms relaxed. The moduli are Hill's means for random grains.", "run_times": ["r²SCAN relaxation of the cell, 2 runs (16 atoms): 187 to 385 s each on 16 vCPUs (AMD EPYC, Intel Xeon).", "r²SCAN relaxation in a strained cell, 9 runs (16 atoms): 82 to 358 s each on 16 vCPUs (AMD EPYC, Intel Xeon).", "r²SCAN bands in the DFT code (16 atoms): 19 s on 16 vCPUs (AMD EPYC)."]}